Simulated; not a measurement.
{"formula": "Ba2Sr2Sb2S", "space_group": "I4/mmm", "property": "relaxed structure and formation energy", "method": {"name": "r²SCAN+rVV10", "program": "dft", "known_error": "On compounds with a large volume per atom in our tests, it missed measured formation enthalpies by 0.06 eV per atom and volumes by 1.7% on average. Its competing phases and elements may have used one too. Put on one zero, their energies agreed within 0.13 meV per atom in nine of ten, but about one magnetic run in fifty ended in another state."}, "notes": ["A learned potential took the relaxation's first steps, and DFT finished it. No distortion of lower symmetry was looked for, except any that an order of spins or orbitals brings, so the crystal may be unstable against one.", "The values with spin–orbit coupling rest on a further run, with no atom moved. All the others leave it out.", "The hull is built from a list of measured and predicted phases of these elements, in the same method. Most of those were relaxed by a learned potential and then loosely by DFT, which in a few left the potential's cell as it was.", "Our list of phases has no other structure of this formula, so none was compared.", "Without spin–orbit coupling, a narrow gap in r²SCAN+rVV10 of a compound of Sb, Te, Hg or Tl can be too wide as well as too narrow.", "With spin–orbit coupling a gap in r²SCAN+rVV10 is usually too narrow, so it needn't be nearer the real one than the gap without."], "structure": {"cell": {"a": 5.478, "c": 18.052}, "sites": [["Ba", "4e", 0, 0, 0.1763], ["Sr", "4c", 0, 0.5, 0], ["Sb", "4e", 0, 0, 0.3702], ["S", "2a", 0, 0, 0]], "relaxed_in": "r²SCAN+rVV10", "before_relaxation": {"source": "a calculated one from the Alexandria database", "space_group": "I4/mmm", "cell": {"a": 5.527, "c": 18.223}, "sites": [["Ba", "4e", 0, 0, 0.1764], ["Sr", "4c", 0, 0.5, 0], ["Sb", "4e", 0, 0, 0.3702], ["S", "2a", 0, 0, 0]]}}, "values": {"formation_energy_eV_per_atom": -1.585, "energy_above_hull_meV_per_atom": 45, "cohesive_energy_eV_per_atom": 4.01, "band_gap_eV": 0.89, "gap_is_direct": false, "least_direct_gap_eV": 1.02, "density_g_per_cm3": 4.45, "volume_Å3_per_atom": 38.7, "magnetic_order": "none", "formation_energy_with_spin_orbit_eV_per_atom": -1.586, "band_gap_with_spin_orbit_eV": 0.78, "least_direct_gap_with_spin_orbit_eV": 0.84, "dimensions_of_bonding": 3, "is_polar": false, "nearest_neighbours_Å": {"Sr–S": 2.74, "Ba–S": 3.18, "Ba–Sb": 3.5}, "neighbours": {"Ba": "1 S at 3.18 Å and 5 Sb (1 at 3.50 and 4 at 3.96 Å)", "Sr": "2 S at 2.74 Å (180° apart) and 4 Sb at 3.60 Å", "Sb": "5 Ba (1 at 3.50 and 4 at 3.96 Å) and 4 Sr at 3.60 Å", "S": "4 Sr at 2.74 Å and 2 Ba at 3.18 Å [SSr₄Ba₂ octahedron]"}, "shortest_distances_of_other_pairs_Å": {"Sr–Sr": 3.87}, "lowest_mixture_of_other_formulas": [{"formula": "Ba10Sb6S", "space_group": "P-31m", "share_of_atoms": 0.486, "formation_energy_eV_per_atom": -1.446, "structure_is_from": "our own calculations"}, {"formula": "Sr3Sb2", "space_group": "Pnma", "share_of_atoms": 0.286, "formation_energy_eV_per_atom": -1.257, "structure_is_by_analogy": true}, {"formula": "SrS", "space_group": "Fm-3m", "share_of_atoms": 0.229, "formation_energy_eV_per_atom": -2.489, "structure_is_from": "the Materials Project"}], "energy_above_that_mixture_meV_per_atom": 45}, "notes_on_the_results": {"notes": ["The formation energy is relative to bcc Ba, fcc Sr (ferromagnetic in r²SCAN+rVV10, unlike the real metal; the moments lower it by about 8 meV per atom), rhombohedral Sb and orthorhombic S₈.", "No moments survive from a start with parallel spins.", "The band gap is indirect, from a point near k = (0.06, 0.05, 0) to the zone-boundary point k = (0, 0, 1). The least direct gap lies at the zone-boundary point k = (0, 0, 1). Here k is in the reciprocal axes of the conventional cell."]}, "run_times": {"relaxation_and_ground_state": ["The learned potential PET-MAD, first guess at the structure, which DFT may not use (7 atoms): 10 s on 4 vCPUs (Intel Xeon).", "r²SCAN+rVV10 single point, 2 runs (7 atoms): 7 s (75 k-points) and 10 s (32 k-points, spin-polarised) on 4 vCPUs (AMD EPYC).", "r²SCAN+rVV10 relaxation (7 atoms, 64 k-points, 7 steps): 18 s on 4 vCPUs (AMD EPYC).", "r²SCAN+rVV10 relaxation (7 atoms, 147 k-points, 2 steps): 6 s on 16 vCPUs (AMD EPYC).", "r²SCAN+rVV10 single point with band energies, 4 runs (7 atoms, 100 k-points): from 10 s (bands at 6 k-points) to 21 s (bands at 59 k-points) on 4 vCPUs (AMD EPYC), summing to 53 s.", "r²SCAN+rVV10+SOC single point with band energies, 2 runs (7 atoms, 75 k-points): 9 s (bands at 9 k-points) and 12 s (with a search for the band edges over many further k-points) on 16 vCPUs (AMD EPYC).", "Together these used 14 vCPU-minutes."]}}